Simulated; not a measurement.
{"formula": "NaTiVO5", "space_group": "C2/c", "property": "effective masses", "method": {"name": "r²SCAN without spin–orbit coupling or phonons, as the bare bands' conductivity masses, averaged over each edge's carriers at 300 K", "program": "The DFT code and BoltzTraP2 26.3.1", "known_error": "In our tests against HSE06 with spin–orbit coupling, r²SCAN's mean masses were 8% off for the electrons of 12 semiconductors and 13% off for the holes of nine, which were mostly too light."}, "notes": ["A carrier's mass is the harmonic mean over directions.", "The distance to the next band is the least at one k-point, among the states within 0.1 eV of the edge.", "Coordinates of k are in the reciprocal axes of the conventional cell.", "The remaining notes are on the crystal's structure and ground state.", "In a chromate or an alkali metal's vanadate, the gap in r²SCAN can be too wide, as four were by 15 to 23% in our tests."], "structure": {"cell": {"a": 6.831, "b": 8.861, "c": 7.143, "beta": 113.66}, "sites": [["Na", "4e", 0, 0.3205, 0.25], ["Ti", "4a", 0, 0, 0], ["V", "4e", 0, 0.6776, 0.25], ["O", "4e", 0, 0.0608, 0.25], ["O", "8f", 0.0951, 0.2095, 0.6105], ["O", "8f", 0.1947, 0.4383, 0.9094]], "relaxed_in": "r²SCAN", "starting_structure": "a calculated one from the Alexandria database"}, "values": {"electron_mass_mₑ": 1.1, "electron_masses_by_direction_mₑ": {"at 15° from [101]": 0.73, "along b": 1.3, "at 12° from [10−1]": 1.7}, "electron_density_of_states_mass_mₑ": 1.3, "effective_density_of_conduction_states_at_300_K_per_cm3": 3.8e+19, "conduction_bottom_at": "zone-boundary point k = (0, 1, 0)", "distance_to_the_next_conduction_band_eV": 0.32, "hole_mass_mₑ": 2.9, "hole_masses_by_direction_mₑ": {"at 13° from c": 1.3, "along b": 5.3, "at 13° from the normal to the bc plane": 12}, "hole_density_of_states_mass_mₑ": 7.4, "effective_density_of_valence_states_at_300_K_per_cm3": 5.1e+20, "valence_top_at": "zone-boundary point k = (0, 1, 0)", "distance_to_the_next_valence_band_eV": 0.0}, "ground_state": {"method": "r²SCAN", "program": "dft", "energy_above_hull_meV_per_atom": 5, "magnetic_order": "none"}, "run_times": {"this_property": ["r²SCAN single point with band energies, 5 runs (16 atoms, 48 k-points): from 5 s (bands at 86 k-points) to 18 s (bands at 290 k-points) on 16 vCPUs, summing to 57 s.", "BoltzTraP2, band interpolation and Boltzmann transport (16 atoms, 7 bands, 605 irreducible k-points): 10 s on 4 vCPUs (AMD EPYC).", "Together these used 16 vCPU-minutes."]}}